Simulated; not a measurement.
{"formula": "In3AlO6", "space_group": "R-3", "property": "point defect", "of": {"defect": "Sn on In's site"}, "method": {"name": "r²SCAN supercell at one k-point, searched from several starting structures in PBEsol, corrected for its size, and set against HSE06's band edges", "program": "VASP 6.6.1, with our DFT code for the band edges and the permittivity, and pydefect 0.10.1 for the correction"}, "notes": ["Charges from +1 to −1 were calculated, in a supercell of 80 atoms whose images lie 10.5 Å apart. There, at one mean-value k-point, away from Γ, VASP relaxed ten defect structures with PBEsol, and then, with r²SCAN, the best at each charge that the defect held. A relaxation stops, often at its first step in the second functional, once it is predicted to gain under 4 meV more in the first or 8 meV in the second, and that gain is counted. One that runs out of steps may have up to 50 meV left. The size correction (after Kumagai and Oba) uses a static permittivity of 10.0 to 11.1 by axis.", "The remaining notes are on the crystal's structure and ground state.", "The gap of an oxide of Zn, Cd, In or tetravalent Sn in r²SCAN is often half the real one."], "caution": "Some of these results are doubtful; see the notes after them.", "structure": {"cell": {"a": 8.851, "c": 10.459}, "sites": [["In", "18f", 0.0422, 0.267, 0.2066], ["Al", "3a", 0, 0, 0], ["Al", "3b", 0, 0, 0.5], ["O", "18f", 0.0246, 0.1979, 0.4031], ["O", "18f", 0.0265, 0.1829, 0.8877]], "relaxed_in": "r²SCAN", "starting_structure": "a calculated one from the Alexandria database"}, "values": {"host_band_gap_eV": 3.34, "stable_charges": [1, 0], "further_charges_may_be_stable": true, "transition_levels": [{"charges": "+1/0", "above_valence_band_eV": 3.31, "below_conduction_band_eV": 0.03, "kind": "shallow donor"}], "formation_energy_with_fermi_level_at_valence_band_top_eV": {"+1": -2.88, "0": 0.42}, "formation_energy_with_fermi_level_in_mid_gap_eV": -1.22, "growth_for_these_energies": {"favours_the_defect": "most", "chemical_potentials_from_elements_at_0_K_eV": {"Sn": 0.0, "In": -0.42}, "in_equilibrium_with": ["the phases into which the crystal would decompose, in its place", "elemental Sn", "solid In₂O₃ from the Materials Project", "solid SnO₂ from the Materials Project"]}}, "ground_state": {"method": "r²SCAN", "program": "our DFT code", "energy_above_hull_meV_per_atom": 25, "magnetic_order": "none"}, "notes_on_the_results": {"notes": ["Aligned by the mean electrostatic potential, HSE06's valence-band top lies 0.76 eV below r²SCAN's, and its conduction-band bottom 0.20 eV above r²SCAN's, whose gap is 2.38 eV with the supercell's settings. Unless it is said below, a deep level stays put while those edges move, so its depth changes by that edge's shift.", "The level (+1/0) is shallow: no deeper state of its electron was found by a search that began in PBEsol, and a hydrogen-like model with a calculated band mass of 0.25 free-electron masses binds it by roughly 0.03 eV.", "At a charge of +1, it has 6 O at 2.05 to 2.15 Å, where In had 6 O at 2.13 to 2.26 Å.", "These energies put the crystal 25 meV per atom above its competing phases of other formulas, which is within the functional's error, so it is taken as level with them, which narrows the chemical potentials' range or fixes them.", "At a charge of −1 the extra electrons spread widely from each of the search's usual starting structures that settled in PBEsol, whose conduction band lies too low. So four distorted starting structures were relaxed again at a k-point where that band lies 1.26 eV higher. None gave a settled structure with those electrons localised in the gap. A DX centre isn't ruled out.", "O₂ is taken as no richer than at 1000 K and 1 bar, and all else is at 0 K. With the Fermi level less than 2.88 eV above the valence-band top its energy is below zero, so it would form until it had pushed the Fermi level back.", "Only the nearest neighbours are listed, so longer bonds may be left out. HSE06 often makes so wide a gap too narrow, by a few tenths of an eV or, in the widest, by over 2 eV, so levels may lie further from one edge or both than is given, and one just inside the true gap may be missed. The edges' error also passes into the formation energies of charged states, and of those with a shallow or localised carrier."], "on_the_method": {"known_error": "Twenty donors' levels were 0.15 eV from measured ones on average, but the seven deeper than 0.1 eV were 0.4 off and the worst 1.4; formation energies were 0.5 eV off for Schottky and Frenkel pairs, nearly all in halides, and a like calculation of neutral oxygen vacancies was 0.8 eV off."}}, "run_times": {"this_property": ["Our DFT code, r²SCAN single point (20 atoms, 54 k-points): 8 s on 4 vCPUs (AMD EPYC).", "Our DFT code, HSE06 single point with band energies (20 atoms, 54 k-points, bands at 2 k-points): 81 s on 16 vCPUs (AMD EPYC).", "Our DFT code, r²SCAN single point with band energies (20 atoms, 81 k-points, bands at 4 k-points): 9 s on 4 vCPUs (AMD EPYC).", "Our DFT code, r²SCAN DFPT Γ-point phonons, permittivity and Born charges with their ground state (20 atoms, 81 k-points, further k-points of its own for the field's response): 68 s on 16 vCPUs (AMD EPYC).", "pydefect, finite-size charge corrections, 10 runs: 2 s each on 4 vCPUs (Intel Xeon), summing to 20 s.", "Its runs, timed or not, include those on the perfect crystal, and any on an element, but not those behind its hull of competing phases."]}}